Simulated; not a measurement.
{"formula": "CuZnSe2", "space_group": "Cm", "property": "optical response and colour of a metal", "method": {"name": "r²SCAN", "program": "dft", "known_error": "In our tests on 21 metals, its reflectance near 633 nm missed the measured one by 4 percentage points in the median, but by 19 to 28 in copper, TiN and AuAl₂, and in an earlier test by 38 in VN."}, "notes": ["The spectrum is that of independent particles, without local fields or spin–orbit coupling. The free electrons' damping isn't calculated, but taken as 0.1 eV. The transitions between bands are smeared by 0.1 eV, and their lifetimes, which would smooth peaks and dips, are left out.", "A reflectance is a flat surface's at normal incidence, and the colour is that of its mirror reflection in daylight. They and ε are means over polarisations. The film is free-standing and has that mean ε, and the sunlight is AM1.5G. The sphere is far smaller than the wavelength, and a value for a range is a mean over photon energy. The dip is the lowest clear local minimum from 390 to 750 nm, and its place is only rough.", "r²SCAN puts the filled d bands of Cu too high, so any transitions from them begin too low, in a true metal by some tenths of an eV.", "The lowest plasmon is taken as the first energy at which ε₁ rises through zero with an ε₂ under 2, or under 5 if that zero is sharp. The strongest peak of energy loss can lie far higher."], "caution": "The crystal's structure or ground state is in some doubt; see the notes after the results.", "values": {"unscreened_plasma_energy_of_free_electrons_eV": 3.22, "least_unscreened_plasma_energy_over_polarisations_eV": 2.61, "polarisation_of_plasmon_and_onset": "in the direction in which the crystal conducts best", "lowest_plasmon_eV": 2.03, "interband_onset_eV": null, "width_of_clear_window_above_plasmon_eV": 0.1, "reflectance_percent": {"450 nm": 10, "550 nm": 5, "633 nm": 22, "650 nm": 30}, "permittivity_at_633_nm": {"ε1": -0.16, "ε2": 1.3}, "dip_in_reflectance": {"wavelength_nm": 550, "reflectance_percent": 5}, "interband_ε2": {"0.5 eV": 32, "0.75 eV": 16, "1 eV": 9.4, "1.25 eV": 5.6, "1.5 eV": 2.9, "2 eV": 1.1, "3 eV": 0.81, "5 eV": 4.6}, "plasmonic_quality_−ε1/ε2_at_633_nm": 0.12, "colour_CIELAB": {"L*": 35, "a*": 28, "b*": -3, "C*": 29}, "sunlight_absorbed_by_an_opaque_piece_percent": 56, "daylight_through_a_10_nm_film_percent": 89, "width_of_hyperbolic_range_eV": 0.0, "absorption_of_a_small_sphere_in_water_um2_per_um3": {"400 to 700 nm": 12, "700 to 1350 nm": 30}, "mean_interband_ε2_from_800_to_2500_nm": 12}, "structure": {"cell": {"a": 13.026, "b": 3.923, "c": 6.825, "beta": 100.82}, "sites": [["Cu", "2a", 0, 0, 0], ["Cu", "2a", 0.2532, 0, 0.7565], ["Zn", "2a", 0.5025, 0, 0.5099], ["Zn", "2a", 0.7496, 0, 0.2537], ["Se", "2a", 0.1851, 0, 0.0574], ["Se", "2a", 0.4376, 0, 0.823], ["Se", "2a", 0.6938, 0, 0.5759], ["Se", "2a", 0.9403, 0, 0.3118]], "relaxed_in": "r²SCAN", "starting_structure": "a calculated one from the Alexandria database"}, "ground_state": {"method": "r²SCAN", "program": "dft", "energy_above_hull_meV_per_atom": 48, "magnetic_order": "none"}, "notes_on_the_results": {"notes": ["The free electrons' plasma energy is 3.22 eV (3.7 along b, 3.2 at 14° from a and 2.6 at 25° from c). The plasmon is given for light polarised in the direction in which the crystal conducts best. With the transitions between bands, the lowest plasmon lies at 2.03 eV, where that polarisation's ε₁ rises through zero and ε₂, with the free electrons' part, is 1.1.", "Up to 8 eV, the mean ε₂ of the transitions between bands has local peaks of 9.5 at 5.8 eV and 8.2 at 7.2 eV. For light polarised in the direction in which the crystal conducts best, the ε₂ of the transitions between bands is already over 1 at 0.3 eV, the lowest energy that is looked at, so no onset is given. But it falls under 1 higher up. Counting only energies below 5 eV, it stays there longest from 2.23 eV, and that stretch ends at 3.61 eV. It stays under 1 from the plasmon up to 2.13 eV, which is a clear window of 0.10 eV.", "At 633 nm, by axis, ε is −0.73 + 1.7i at 38° from a, −0.53 + 1.1i along b and 0.79 + 1.0i at 27° from c. Depending on the polarisation, the reflectance runs from 6 to 31%, a contrast of 25 points.", "Between 0.5 and 5 eV, a small sphere of it in water absorbs with its most prominent peak at 1.72 eV, where its cross-section for each volume is 66 μm² per μm³ and ε is −3.2 + 1.7i for the polarisation that absorbs most. The sphere's plasmon needs ε₁ near −3.5 and a small ε₂.", "From 1.85 eV to 2.06 eV, ε₁ is negative for one polarisation and positive for another, and that is the widest of several such stretches. But to count as hyperbolic it has to be larger in size than ε₂ in both, and no such range is 0.05 eV wide. Within that stretch it comes nearest at 1.94 eV, where ε is −0.70 + 1.1i along b and 0.67 + 1.1i at 28° from c.", "The remaining notes are on the crystal's structure and ground state.", "Another structure of this formula, one from Alexandria in space group R3m, lies 8 meV per atom below the crystal."]}, "run_times": {"this_property": ["r²SCAN single point with independent-particle optics (8 atoms, 432 k-points, 113 bands, k·p interpolation between the k-points): 6.3 min on 4 vCPUs (Intel Xeon)."]}}